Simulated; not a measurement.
{"formula": "NaCrVSe4", "space_group": "Pm", "property": "relaxed structure and formation energy", "method": {"name": "r²SCAN", "program": "dft", "known_error": "On compounds other than oxides and halides in our tests, it missed measured formation enthalpies by 0.06 eV per atom and volumes by 1.6% on average. Its competing phases and elements may have used any of our builds. Put on one zero, their energies agreed within 0.13 meV per atom in nine of ten, but about one magnetic run in fifty ended in another state."}, "notes": ["A learned potential took the relaxation's first steps, and DFT finished it. No distortion of lower symmetry was looked for, except any that an order of spins or orbitals brings, so the crystal may be unstable against one.", "The hull is built from a list of measured and predicted phases of these elements, in the same method. Most of those were relaxed by a learned potential and then loosely by DFT, which in a few left the potential's cell as it was.", "In our tests the cohesive energies of 22 transition metals missed by 0.4 eV per atom on average, and a compound carries its elements' errors in proportion.", "A label such as Se1 counts that element's sites, in the structure's order.", "The formation energy is relative to bcc Na, antiferromagnetic bcc Cr, bcc V and trigonal Se.", "Our list of phases has no other structure of this formula, so none was compared.", "r²SCAN can choose the wrong magnetic order, or give one to a crystal that really has none."], "caution": "Some of these results are doubtful; see the notes after them.", "values": {"formation_energy_eV_per_atom": -0.965, "energy_above_hull_meV_per_atom": 32, "cohesive_energy_eV_per_atom": 3.73, "band_gap_eV": 0.07, "gap_is_direct": false, "least_direct_gap_eV": 0.48, "density_g_per_cm3": 4.56, "volume_Å3_per_atom": 23.0, "magnetic_order": "ferromagnetic", "kind_of_order_is_decided_in_this_method": false, "net_moment_μB_per_formula_unit": 4.0, "dimensions_of_bonding": 3, "is_polar": true, "nearest_neighbours_Å": {"V–Se": 2.42, "Cr–Se": 2.51, "Na–Se": 2.91}, "neighbours": {"Na": "6 Se (1 at 2.91, 2 at 2.96 and 3 at 3.09 Å) [NaSe₆ trigonal prism]", "Cr": "6 Se (1 at 2.51, 3 at 2.52 and 2 at 2.56 Å) [CrSe₆ octahedron, angles 84 to 95°]", "V": "6 Se at 2.42 to 2.65 Å [VSe₆ octahedron, angles 81 to 99°]", "Se1 and Se2": "1 Cr at 2.51 to 2.52 Å, 2 V at 2.52 to 2.54 Å and 1 Na at 2.91 to 3.09 Å", "Se3 and Se4": "1 V at 2.42 to 2.65 Å, 2 Cr at 2.52 to 2.56 Å and 2 Na at 2.96 to 3.09 Å"}, "shortest_distances_of_other_pairs_Å": {"Cr–V": 3.32, "Na–Cr": 3.58, "Na–Na": 3.63, "Cr–Cr": 3.63, "V–V": 3.63}, "lowest_mixture_of_other_formulas": [{"formula": "NaCrSe2", "space_group": "R-3m", "share_of_atoms": 0.571, "formation_energy_eV_per_atom": -1.105, "structure_is_from": "the Materials Project"}, {"formula": "V5Se8", "space_group": "C2/m", "share_of_atoms": 0.32, "formation_energy_eV_per_atom": -0.98, "structure_is_from": "the Materials Project"}, {"formula": "V2Se9", "space_group": "C2/c", "share_of_atoms": 0.108, "formation_energy_eV_per_atom": -0.478, "structure_is_from": "the Materials Project"}], "energy_above_that_mixture_meV_per_atom": 32}, "structure": {"cell": {"a": 6.148, "b": 3.633, "c": 7.675, "beta": 110.05}, "sites": [["Na", "1a", 0, 0, 0], ["Cr", "1a", 0.1531, 0, 0.4937], ["V", "1b", 0.7022, 0.5, 0.4952], ["Se", "1a", 0.58, 0, 0.6748], ["Se", "1a", 0.7381, 0, 0.2785], ["Se", "1b", 0.0973, 0.5, 0.7093], ["Se", "1b", 0.2524, 0.5, 0.3065]], "relaxed_in": "r²SCAN", "before_relaxation": {"source": "a calculated one, made by putting other elements into a structure from the Materials Project or the Crystallography Open Database and relaxing it with the learned potential PET-OMat", "space_group": "Pm", "cell": {"a": 6.134, "b": 3.591, "c": 7.865, "beta": 110.82}, "sites": [["Na", "1a", 0, 0, 0], ["Cr", "1a", 0.1494, 0, 0.4944], ["V", "1b", 0.7033, 0.5, 0.4869], ["Se", "1a", 0.5822, 0, 0.6712], ["Se", "1a", 0.7341, 0, 0.2734], ["Se", "1b", 0.1023, 0.5, 0.7072], ["Se", "1b", 0.2506, 0.5, 0.3092]]}}, "notes_on_the_results": {"notes": ["Through its 6 Se, Na shares a face with 1 Cr, edges with 2 Na, 1 Cr and 2 V, and corners with 5 Cr and 4 V. Through its 6 Se, Cr shares a face with 1 Na, edges with 1 Na, 2 Cr and 4 V, and corners with 5 Na. Through its 6 Se, V shares edges with 2 Na, 4 Cr and 2 V, and corners with 4 Na.", "The magnetic order is undecided, since the lowest states are too close to rank with confidence.", "The band gap runs from the top of the valence bands at the zone-boundary point k = (0, 0, 0.5) in the minority spin to the bottom of the conduction bands at the zone-boundary point k = (0.5, 0.5, 0) in the other. The least direct gap within one spin lies at the zone-boundary point k = (0.5, 0.5, 0). Here k is in the reciprocal axes of the conventional cell.", "Calculated moments can open a gap as narrow as this crystal's in one that is really a metal, as r²SCAN's do in TaSe₂, though a real gap may also be wider."]}, "run_times": {"relaxation_and_ground_state": ["The learned potential PET-OMat, first guess at the structure, which DFT may not use (7 atoms): 11 s on 4 vCPUs (Intel Xeon).", "r²SCAN single point, 2 runs (7 atoms): 16 s (60 k-points, spin-polarised) and 24 s (270 k-points, light settings) on 4 vCPUs (Intel Xeon).", "r²SCAN single point, 21 runs (spin-polarised): from 6 s (7 atoms, 270 k-points, light settings) to 77 s (14 atoms, 288 k-points) on 16 vCPUs, summing to 7.7 min.", "r²SCAN relaxation, 2 runs (120 k-points, spin-polarised): 21 s (7 atoms, 8 steps) and 2.1 min (14 atoms, 10 steps) on 16 vCPUs.", "r²SCAN single point with band energies, 4 runs (7 atoms, 576 k-points, spin-polarised): from 16 s (bands at 59 k-points) to 23 s (bands at 15 k-points) on 16 vCPUs, summing to 81 s.", "Together these used 3.1 vCPU-hours."]}}